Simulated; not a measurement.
{"formula": "YIrCu4", "space_group": "F-43m", "property": "Mössbauer parameters", "of": {"nucleus": "193Ir"}, "method": {"name": "r²SCAN", "program": "dft", "known_error": "In our tests its isomer shifts missed 7 measured ones by 0.12 mm/s on average, of a range of 2.5, but none was in an alloy."}, "notes": ["The parameters are for atoms at rest. They are calculated with harder PAW data than usual. Velocities are for the γ ray of 73 keV.", "The isomer shift is against Ir metal, from the density at the nucleus by a straight line that is fitted to the measured shifts of 7 sites. So few sites make the known error itself unsure, and five of them are complex ions, which we calculated in salts of our own choice.", "The values leave out spin–orbit coupling."], "values": {"sites": {"Ir": {"isomer_shift_mm_per_s": -0.26, "quadrupole_splitting_mm_per_s": 0}}}, "structure": {"cell": {"a": 6.964}, "sites": [["Y", "4a", 0, 0, 0], ["Ir", "4c", 0.25, 0.25, 0.25], ["Cu", "16e", 0.6239, 0.6239, 0.6239]], "relaxed_in": "r²SCAN", "starting_structure": "a calculated one from the Alexandria database"}, "ground_state": {"method": "r²SCAN", "program": "dft", "energy_above_hull_meV_per_atom": 95, "magnetic_order": "none"}, "notes_on_the_results": {"notes": ["By Löwdin's projections, Ir's d orbitals hold 8.34 electrons. These counts move charge from anions to cations, so they compare only between sites with like neighbours, and to about 0.03 electron."]}, "run_times": {"this_property": ["r²SCAN single point with electric field gradients, 2 runs (6 atoms, 800 eV cutoff): 53 s (13×13×13 k-mesh) and 84 s (17×17×17 k-mesh) on 4 vCPUs (Intel Xeon).", "r²SCAN single point (6 atoms, 1,024 k-points): 26 s on 4 vCPUs (Intel Xeon).", "Together these used 11 vCPU-minutes."]}}